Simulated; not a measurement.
{"formula": "VPS4", "space_group": "P-1", "property": "one free layer's structure and bands, and the energy to peel it off the crystal", "method": {"name": "r²SCAN+rVV10, with HSE06 for the gap that is marked so", "program": "dft", "known_error": "Layers with moments or a Hubbard U are all but untested against measurement, and in our tests of r²SCAN+rVV10 on others its exfoliation energies lay within the wide scatter of measurements for three crystals and 35% under the one measurement for a fourth, the gaps of 11 monolayers were on average a fifth narrower than tunnelling spectra give on a substrate (which itself narrows them), and the ionisation energies of three dichalcogenides were within 0.15 eV of the usual values on a substrate, so that with the narrow gaps their affinities came out 0.4 to 0.6 eV too large, while wide-gap BN's ionisation energy was 1.5 eV too small. Those tests were all without HSE06."}, "notes": ["The gap is called direct or indirect in the zone of the layer's magnetic cell.", "Here k is in the reciprocal vectors of the layer's cell.", "The layer's values leave out spin–orbit coupling.", "The free layer keeps the order of spins that it has within the crystal, and no other was tried.", "The shortest contact between the crystal's layers is S–S.", "The layer was relaxed with about 14 Å of vacuum between its images, keeping its symmetry, and wasn't tested for distortions or unstable vibrations. Its cell is converged to about 0.3% by its stress, with any steps made between relaxations in fixed cells.", "The space group and the ground state are the bulk crystal's, as are the sizes of the errors in the later notes, though their warnings about the method hold for the layer too.", "The remaining notes are on the crystal's structure and ground state.", "Without a U, the gap in r²SCAN+rVV10 of a compound with moments on an open d shell can be several times too narrow.", "r²SCAN+rVV10 can choose the wrong magnetic order, or give one to a crystal that really has none."], "caution": "Some of these results are doubtful; see the notes after them.", "values": {"exfoliation_energy_meV_per_Å2": 16.5, "exfoliation_energy_meV_per_atom": 51, "layer_band_gap_eV": 1.43, "layer_gap_is_direct": null, "layer_least_direct_gap_eV": 1.44, "layer_least_direct_gap_at": "k = (0.5, 0)", "layer_band_gap_hse06_eV": 2.65, "layer_ionisation_energy_eV": 6.06, "layer_electron_affinity_eV": 4.63, "layer_magnetic_order": "antiferromagnetic", "layer_thickness_between_outermost_nuclei_Å": 4.7, "layer_strain_when_freed_percent": {"least": -0.3, "greatest": 0.0}, "layer_spacing_in_the_crystal_Å": 6.5, "shortest_contact_between_layers_Å": 3.51}, "structure": {"free_layer": {"layer_group_in_its_standard_setting": "p-1", "cell": {"a": 6.271, "b": 12.084, "gamma": 100.81}, "columns": ["element", "x", "y", "height_Å", "moment_within_its_sphere_μB"], "atoms": [["V", 0.803, 0.1012, -0.35, 1.8], ["V", 0.803, 0.6012, -0.35, -1.8], ["V", 0.197, 0.3988, 0.35, -1.8], ["V", 0.197, 0.8988, 0.35, 1.8], ["P", 0.7465, 0.3425, -1.223, -0.01], ["P", 0.7465, 0.8425, -1.223, 0.01], ["P", 0.2535, 0.1575, 1.223, 0.01], ["P", 0.2535, 0.6575, 1.223, -0.01], ["S", 0.7073, 0.2044, -2.348, 0.0], ["S", 0.7073, 0.7044, -2.348, 0.0], ["S", 0.007, 0.47, -1.624, 0.04], ["S", 0.007, 0.97, -1.624, -0.04], ["S", 0.5164, 0.4443, -1.3, 0.05], ["S", 0.5164, 0.9443, -1.3, -0.05], ["S", 0.1981, 0.2095, -0.691, 0.01], ["S", 0.1981, 0.7095, -0.691, -0.01], ["S", 0.8019, 0.2905, 0.691, -0.01], ["S", 0.8019, 0.7905, 0.691, 0.01], ["S", 0.4836, 0.0557, 1.3, -0.05], ["S", 0.4836, 0.5557, 1.3, 0.05], ["S", 0.993, 0.03, 1.624, -0.04], ["S", 0.993, 0.53, 1.624, 0.04], ["S", 0.2927, 0.2956, 2.348, 0.0], ["S", 0.2927, 0.7956, 2.348, 0.0]], "relaxed_in": "r²SCAN+rVV10"}, "bulk_crystal": {"cell": {"a": 6.054, "b": 6.278, "c": 6.536, "alpha": 84.45, "beta": 88.09, "gamma": 79.04}, "sites": [["V", "2i", 0.2018, 0.1914, 0.0539], ["P", "2i", 0.3183, 0.7639, 0.8139], ["S", "2i", 0.0654, 0.033, 0.7535], ["S", "2i", 0.1135, 0.5375, 0.8003], ["S", "2i", 0.4016, 0.2668, 0.3576], ["S", "2i", 0.4175, 0.7923, 0.1079]], "relaxed_in": "r²SCAN+rVV10", "starting_structure": "a calculated one from the Alexandria database"}}, "ground_state": {"method": "r²SCAN+rVV10", "program": "dft", "energy_above_hull_meV_per_atom": 19, "magnetic_order": "antiferromagnetic"}, "notes_on_the_results": {"notes": ["The layer's gap comes out indirect, with its valence top at k = (0.5, 0) and its conduction bottom at Γ, but by under 0.1 eV, too little for the method to settle.", "In HSE06, by the DFT code, at the same positions and without spin–orbit coupling, the layer's gap is 2.65 eV. The crystal's gap in HSE06 is 2.39 eV.", "The cell given is the layer's magnetic one, with 2 times the area of its chemical cell.", "The remaining notes are on the crystal's structure and ground state.", "The crystal lies 19 meV per atom above another structure of this formula, one built by analogy in space group C2/m."]}, "run_times": {"this_property": ["r²SCAN+rVV10 single point, 9 runs (24 atoms, spin-polarised): from 9 s to 12 s (both of those: 40 k-points) on 16 vCPUs (AMD EPYC), summing to 99 s.", "r²SCAN+rVV10 relaxation in a fixed cell, 5 runs (24 atoms, 8 k-points, spin-polarised, cell with vacuum): from 19 s to 24 s (both of those: 6 steps) on 16 vCPUs (AMD EPYC), summing to 1.8 min.", "r²SCAN+rVV10 single point with band energies, 2 runs (24 atoms, 8 k-points, spin-polarised, cell with vacuum): 51 s (bands at 42 k-points) and 2.1 min (bands at 66 k-points) on 16 vCPUs (AMD EPYC).", "HSE06 single point with band energies (24 atoms, 6 k-points, bands at 5 k-points, spin-polarised, cell with vacuum): 67 s on 32 vCPUs (AMD EPYC).", "HSE06 single point with band energies (24 atoms, 18 k-points, bands at 2 k-points, spin-polarised): 35 s on 16 vCPUs (AMD EPYC).", "Together these used 2.4 vCPU-hours."]}}